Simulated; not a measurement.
{"formula": "CaMg2Ag4Zn", "space_group": "R-3m", "property": "Bader charges", "method": {"name": "r²SCAN, with Bader's analysis of the density", "program": "our DFT code", "known_error": "In our tests on over 100 crystals, our DFT code's and VASP's mean charges of an element differed by 0.01 e in the median, and by about 0.3 e at most, in perchlorates, where our DFT code's match a calculation with all the electrons."}, "notes": ["Sites are numbered by element in the order of the structure's list, and are given only where an element's atoms differ by 0.05 e or more.", "A Bader charge is not an oxidation state: in a salt it's usually smaller, and in an alloy it also counts how the atoms share the space.", "Our own script averages the atoms' charges, and gives any maximum of the density on a bond between two like atoms of a non-metal or metalloid to those atoms.", "Electrons between the atoms, as in an electride, count as an atom's unless the density has a maximum there."], "values": {"mean_charges_e": {"Ca": 1.4, "Mg": 1.48, "Ag": -1.12, "Zn": 0.13}, "charges_of_unlike_sites_e": {"Ag1": -0.87, "Ag2": -1.37}, "mean_basin_volumes_Å3": {"Ca": 14.9, "Mg": 7.4, "Ag": 28.5, "Zn": 15.1}}, "structure": {"cell": {"a": 4.619, "c": 25.781}, "sites": [["Ca", "3a", 0, 0, 0], ["Mg", "6c", 0, 0, 0.2397], ["Ag", "6c", 0, 0, 0.1298], ["Ag", "6c", 0, 0, 0.3993], ["Zn", "3b", 0, 0, 0.5]], "relaxed_in": "r²SCAN", "starting_structure": "a calculated one from the Alexandria database"}, "ground_state": {"method": "r²SCAN", "program": "our DFT code", "energy_above_hull_meV_per_atom": 88, "magnetic_order": "none"}, "run_times": {"this_property": ["Our DFT code, r²SCAN single point with Bader charges (8 atoms, 578 k-points): 38 s on 4 vCPUs (Intel Xeon)."]}}